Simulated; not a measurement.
{"formula": "Ba3ZnPtO6", "space_group": "R-3c", "property": "lattice thermal conductivity", "of": {"temperature_K": 300}, "method": {"name": "the phonons' Boltzmann equation with three-phonon, four-phonon and isotope scattering, and wave-like tunnelling between branches, on forces from r²SCAN", "program": "The DFT code, phono3py 4.13 and FourPhonon 1.3, with our own scripts for the force constants", "known_error": "In our tests near 300 K, some in PBEsol, crystals that were too anharmonic for this method or had imaginary modes came out at 0.3 to 4 times the measured value."}, "notes": ["The crystal is taken as perfectly ordered, and any mixing of its elements on one kind of site, as in a solid solution, would usually lower the conductivity, and greatly if their masses differ widely.", "Wavevectors q are in the reciprocal axes of the conventional cell.", "The values leave out spin–orbit coupling.", "The remaining notes are on the crystal's structure and ground state.", "In our tests on compounds of Rh, Ir, Pd, Pt or Au with oxygen or a halogen, the gap in r²SCAN was typically 30 to 50% narrower than HSE06's, which may itself be too wide.", "With spin–orbit coupling a gap in r²SCAN is usually too narrow, so it needn't be nearer the real one than the gap without."], "caution": "Some of these results are doubtful; see the notes after them.", "values": {"conductivity_W_per_m_K": null}, "structure": {"cell": {"a": 10.118, "c": 11.49}, "sites": [["Ba", "18e", 0.3621, 0, 0.25], ["Zn", "6a", 0, 0, 0.25], ["Pt", "6b", 0, 0, 0], ["O", "36f", 0.0161, 0.1619, 0.3856]], "relaxed_in": "r²SCAN", "starting_structure": "a guess, made by putting other elements into another crystal's structure, and relaxing or resizing it with learned potentials"}, "ground_state": {"method": "r²SCAN", "program": "dft", "energy_above_hull_meV_per_atom": 0, "magnetic_order": "none"}, "notes_on_the_results": {"notes": ["The conductivity isn't settled, since at 300 K the calculated widths of its phonons are on average 8.3% of their frequencies, and we trust this perturbation theory only up to 8%. The fitted force constants give no imaginary phonon.", "The solution itself came to 1.65 W/(m K), as a mean over directions. That and the figures below may be far off, and count as no values. In our tests, crystals that were too anharmonic mostly came out at 0.4 to 0.9 times their measured conductivities, but CuI at 4 times. The force constants were fitted to the forces in 64 randomly displaced supercells, with Born charges found by perturbation theory with r²SCAN.", "By direction, the solution came to 1.38 W/(m K) in the plane of a and b, and 2.19 along c.", "The heat capacity is 2.28 MJ/(m³ K). In displacements as large as classical thermal motion's, the cubic forces are 16% of the harmonic ones. The strongest bonds set that figure, which says little of a loosely held atom. Over all the modes, most of which carry little heat, the phonons' widths are on average 8.3% of their frequencies. Four-phonon collisions make 20% of the scattering of those that carry the heat.", "Half of the heat is carried by phonons below 50 cm⁻¹, and nine tenths below 280, in a spectrum that reaches 607 and whose widest gap runs from 452 to 498. Half is carried by free paths of over 7.2 nm, in modes that hold 0.97% of the heat capacity. Half is carried by phonons that are faster than 2.5 km/s, and half by those that live longer than 2.5 ps. These medians follow whichever modes still carry the heat, so more scattering can raise them.", "By frequency, in steps of 100 cm⁻¹ from zero, the shares of the heat are 75, 13, 3, 3, 0 and 5%. By branch, counted from the lowest at each wavevector, the first 6 carry 12, 33, 22, 3, 1 and 1%, and the other 60 together 28%.", "These are the 8 modes with the largest shares of the heat on this mesh of 375 wavevectors, each with its number of equivalent wavevectors, its frequency, speed and lifetime, and their joint share: branch 3 at q = (1/5, 0, 0), ×6, 37 cm⁻¹, 4.8 km/s, 11 ps, 8.2%; branch 2 at q = (1/5, 0, 0), ×6, 19 cm⁻¹, 2.6 km/s, 30 ps, 6.8%; branch 2 at q = (1/5, 0, 1/5), ×6, 28 cm⁻¹, 3.0 km/s, 20 ps, 4.9%; branch 2 at q = (0, 1/5, 1/5), ×6, 27 cm⁻¹, 3.0 km/s, 14 ps, 3.4%; branch 1 at q = (1/5, 0, 1/5), ×6, 22 cm⁻¹, 2.5 km/s, 14 ps, 2.4%; branch 3 at q = (0, 0, 1/5), ×2, 31 cm⁻¹, 5.1 km/s, 8.8 ps, 2.0%; branch 3 at q = (0, 1/5, 1/5), ×6, 43 cm⁻¹, 4.3 km/s, 3.8 ps, 1.9%; branch 2 at q = (1/5, 1/5, 1/5), ×12, 35 cm⁻¹, 2.4 km/s, 7.2 ps, 1.8%. The modes nearest Γ also stand for the longer waves that the mesh misses, so their shares, and those of the lowest frequencies, depend on the mesh. The four-phonon rates are sampled at random, so the lifetime and share of a mode that is scattered mostly that way can be far off.", "It would be 20% higher without four-phonon scattering, the same with one isotope of each element, and the same by relaxation times, which treat every collision as resisting the flow. Tunnelling between modes gives 32% of it, or 0.52 W/(m K), which is left out of the shares of the heat above. Our own correction for the longest sound waves, which phono3py's mesh samples poorly, gives 10% of the conductivity. In grains of 100 nm, whose walls scatter every phonon, it is 1.47 W/(m K), or 89% as much. That includes 0.52 W/(m K) of tunnelling, which was calculated again with the walls' scattering added to the modes' widths. Of the heat in those grains, tunnelling aside, half is carried below 59 cm⁻¹ and nine tenths below 330, and the lowest three branches carry 61%. With tunnelling, the conductivity within such a grain is 1.18 W/(m K) along a, 1.18 along b and 2.04 along c. Tunnelling isn't calculated again for the mean values without four-phonon scattering and with one isotope of each element, but is held at 0.52 W/(m K).", "By the fitted force constants, the lowest optical mode at Γ is 85 cm⁻¹, moving the atoms mostly along c, with 98% of its kinetic energy on Ba; and the lowest mode of the waves that double the cell, at q = (0, 1/2, 1), is 18 cm⁻¹, with 51% of its kinetic energy on Ba and 49% on O. Under 40 cm⁻¹ the fit can be off by tens of cm⁻¹, and can hide a weak instability. A mode can be low because its atoms are heavy, so these shares needn't show which atom is held most loosely.", "At 300 K its phonons are strongly damped. Heat then also shifts their frequencies, which is left out, and can change the value by a third or more.", "In its harmonic spectrum, by frozen waves, a mode at Γ or on the zone's boundary is too soft, beside the calculation's noise, to be sure of its frequency or that it's real."]}, "run_times": {"this_property": ["Drawing of randomly displaced supercells: 2 s on 4 vCPUs (AMD EPYC).", "r²SCAN single point, 68 runs: from 9 s (66 atoms, 4 k-points) to 33 s (110 atoms, 2×2×2 k-mesh) on 16 vCPUs (AMD EPYC), summing to 18 min.", "r²SCAN DFPT permittivity and Born charges with their ground state (22 atoms, 32 k-points, further k-points of its own for the field's response): 16 s on 16 vCPUs (AMD EPYC).", "phono3py and FourPhonon, phonon Boltzmann transport with three-phonon scattering and randomly sampled four-phonon processes, after a fit of force constants to given forces (22 atoms, 375 three-phonon q-points): 5.7 min on 16 vCPUs (Intel Xeon).", "Together these used 6.3 vCPU-hours."]}}